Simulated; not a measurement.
{"formula": "Cs2Li3Br5", "space_group": "C2/m", "property": "spin–orbit splittings at the band edges", "method": {"name": "r²SCAN with spin–orbit coupling", "program": "dft", "known_error": "In our tests on 11 semiconductors with no atom heavier than tellurium, r²SCAN's split-off energies were typically 5% under the measured ones (in Carrier and Wei, arXiv:cond-mat/0403409), while its gaps are usually too narrow, and its spin splittings have had only one test against measurement (Sakano et al., arXiv:1205.3005)."}, "notes": ["The bands, and so the gap, were made self-consistent with spin–orbit coupling, with no atom moved.", "The crystal has an inversion, which with time reversal keeps every level twofold, so no band's spins are split.", "The remaining notes are on the crystal's structure and ground state.", "The gap of a halide in r²SCAN+rVV10 is typically 25 to 35% too narrow, by our tests."], "caution": "Some of these results are doubtful; see the notes after them.", "values": {"r²SCAN_gap_without_the_coupling_eV": 5.23, "r²SCAN_gap_with_the_coupling_eV": 5.12, "valence_top_at": "Γ", "conduction_bottom_at": "Γ", "valence_spin_splitting_meV": 0, "valence_spin_splitting_coefficient_α_eV_Å": 0, "conduction_spin_splitting_meV": 0, "conduction_spin_splitting_coefficient_α_eV_Å": 0}, "structure": {"cell": {"a": 15.657, "b": 4.296, "c": 9.98, "beta": 115.28}, "sites": [["Cs", "4i", 0.1875, 0, 0.7261], ["Li", "2a", 0, 0, 0], ["Li", "4i", 0.4514, 0, 0.7062], ["Br", "2d", 0, 0.5, 0.5], ["Br", "4i", 0.134, 0, 0.3028], ["Br", "4i", 0.4015, 0, 0.0607]], "relaxed_in": "r²SCAN+rVV10", "starting_structure": "a calculated one from the Materials Project"}, "ground_state": {"method": "r²SCAN+rVV10", "program": "dft", "energy_above_hull_meV_per_atom": 7, "magnetic_order": "none"}, "notes_on_the_results": {"notes": ["Without the coupling, the valence edge at Γ has three levels within 245 meV. With it, the second pair of levels there lies 184 meV lower than the first, and the third 347 meV lower. The closest fit to one threefold level has a split-off energy of 197 meV. That doesn't count as a value, since without the coupling another level lies only 46 meV beyond them, and may be among those pairs.", "Without the coupling, the conduction edge isn't a threefold level that lies clear of the other bands, so it gets no split-off energy."]}, "run_times": {"this_property": ["r²SCAN single point, 2 runs (10 atoms): 9 s (36 k-points) and 9 s (120 k-points) on 4 vCPUs.", "r²SCAN single point with band energies (10 atoms, 36 k-points, bands at 85 k-points): 5 s on 16 vCPUs (AMD EPYC).", "r²SCAN single point with band energies (10 atoms, 36 k-points, bands at 5 k-points): 10 s on 4 vCPUs (Intel Xeon).", "r²SCAN+SOC single point with band energies (10 atoms, 36 k-points, with a search for the band edges over many further k-points): 18 s on 16 vCPUs (AMD EPYC).", "Together these used 8.0 vCPU-minutes."]}}